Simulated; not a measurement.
{"title": "Selective deposition: a molecule's loss from a full layer of SiMe₃(NMe₂) [(dimethylamino)trimethylsilane] on amorphous MoO₃ with 4.1 OH per nm² (a model of molybdenum's native oxide), by H₂O [water]", "notation": "A star marks what is bound to the surface. Where an atom or a bond is called the face's, it may be the layer's.", "scope": "Only a few sorts of loss were searched, and “the by-product” is whatever leaves the layer. No other isomer of what leaves was searched.", "series": [{"series": "Selective deposition: a molecule's loss from a layer of SiMe₃(NMe₂) [(dimethylamino)trimethylsilane] on each surface, by H₂O [water]", "what_changes": "the surface"}, {"series": "Selective deposition: a molecule's loss from a layer of each inhibitor on amorphous MoO₃ with 4.1 OH per nm² (a model of molybdenum's native oxide), by H₂O [water]", "what_changes": "the inhibitor"}, {"series": "Selective deposition: a molecule's loss from a layer of SiMe₃(NMe₂) [(dimethylamino)trimethylsilane] on amorphous MoO₃ with 4.1 OH per nm² (a model of molybdenum's native oxide), by each co-reactant", "what_changes": "the co-reactant"}], "method": {"slab": "The slab is a free film of fixed area, which a learned potential quenched from the melt, gave three split water molecules on top, and annealed. r²SCAN+rVV10 then relaxed it, and found no lower form in three anneals of 2 ps from 600 K. Its lower part is held, and its back is bare. It carries a layer of SiC₃H₉ from SiMe₃(NMe₂), held by Si–O bonds, in place of some of the face's H (SiMe₃(NMe₂) + H* → SiC₃H₉* + C₂H₇N), with 4 in the cell, or 2.7 per nm². Learned potentials proposed that packing, and it's full by our own criterion. For each sort of loss up to three molecules were tried, from the half that the potential finds better held (or the nearest pairs, for a disulfide), and the easiest is given. A weaker one may go sooner, and the last ones later. For this record DFT relaxed all but the 43 held atoms of the slab's 153 (Mo₂₄Si₄C₁₂H₃₈O₇₅), in a periodic cell of 13.00 by 13.00 Å at 120° (1.46 nm²) that is 30 Å high.", "dft": "Plane-wave PAW DFT, with a cutoff of 540 eV (around which the plane waves fade out), the Γ point alone, Gaussian smearing of 0.01 eV and a dipole correction. Each gas is one molecule in a box, at the same cutoff. Structures were converged on r²SCAN+rVV10's own forces, to 0.03 eV/Å unless a doubt says otherwise, by our optimiser, in which a learned potential only chooses the next point. Each energy is then a single point with a search for lower electronic states, magnetic ones included. The values in HSE06-D3(BJ), optB88-vdW, rev-vdW-DF2 and ωB97M-V are such single points on r²SCAN+rVV10's structures, and not those methods' own minima or saddles.", "search_for_poses": "The bound state is the lowest unreacted one that the searches for reactions met, so only places near the reacting sites were tried.", "search_for_reactions": "The sorts of reaction were chosen by rule, from the molecule's groups and the face's sites. Each was searched with the potential PET-MAD (PET-MAD-S 1.6, learned from r²SCAN without spin), with D3(BJ) added, from many docked starts at a few sites of each kind, by climbing from half-made bonds and by driving them. DFT followed the likeliest paths of the likeliest sorts, going by their tops and by how firmly their products are held. A product is its own path's, where one was joined, and a lower one may lie at another site. A saddle has a negative curvature in DFT, and was followed down on both sides. No barrier was searched for between the gas, the bound state and a path's own start. A lower path, or another reaction altogether, may exist.", "warnings": "The optimiser's points go through the program's interface for dynamics, which can warn of a trajectory's energy whenever the search jumps to an unrelated structure. A real change of electronic state at a given structure shows against its single point, and is then listed as a doubt.", "states": "All of these are r²SCAN+rVV10's, unless a key names another method. An atom's number is its place in the cell, and a bonded neighbour is any atom within about 1.3 times the sum of the covalent radii, which at a saddle can be a mere contact. Energies count from the surface before the step, with any arriving gas far away. An imaginary wavenumber is from DFT's curvature along a direction that the optimiser's model gave, so its size is a lower limit. A slab's gap and edges are those of the whole thin slab at its k-points, surface states and underside included, so they aren't the material's own. Where a molecule has no bound empty level, its LUMO is a state of its box. The dipole is the whole cell's, and is positive where its positive end is on top. Lists of vibrations hold the other atoms still, and so can give a smaller imaginary one. Positions are those of the molecule and the atoms that hold it, with the vacuum along +z."}, "known_errors": ["This method's transition states missed our check against measurements: r²SCAN+rVV10 put 18 of 19, mostly of small molecules on silicon and metals, lower against the gas than experiments do, and was off by 0.38 eV on average (76% of their mean size, or 3.7 decades in a rate at 250 °C), and rev-vdW-DF2 by 0.30 eV (59%). A second check judged r²SCAN+rVV10's mean errors by pass marks that we fixed beforehand. Its measurements are mostly of small molecules, and its desorptions mostly of weakly bound ones, near 200 K. The 55 free-energy barriers to desorption from metals were 22% off, mostly too high, which passes, but is no better than guessing one value for all (rev-vdW-DF2 was 30% off, mostly too low, and misses). Without Au and Ag r²SCAN+rVV10's error is 32%, which would miss. The 31 on bare oxides and graphite were 18% off, which passes (rev-vdW-DF2 was 29% off, and misses). The 20 prefactors of desorption were 1.5 decades off, mostly too high, which only just passes, but is no better than guessing one value for all. The 16 free-energy barriers to a first reaction on metals were 26% off, mostly too low, which misses (rev-vdW-DF2 was 26% off, mostly too low, and misses). The 14 free-energy barriers to a layer's decomposition on metals were 51% off, mostly too high, which misses, and is no better than guessing one value for all (rev-vdW-DF2 was 50% off, and misses). The worst was four times too high, in a perfect layer that left its fragments no free site, and 3 more layers gave no value. The 10 chances that a precursor reacts at a collision were 4.2 decades off, too high in 8, which misses, and is no better than guessing one value for all (rev-vdW-DF2 was 4.0 decades off, too high in 8, and misses). About half of those references are our estimates from the dose that saturates a face, whereas the calculation is for its best site. The 12 chances that H₂ or CH₄ reacts at a collision with a metal were 1.6 decades off, too high in 12, which passes (rev-vdW-DF2 was 1.0 decades off, too high in 10, and passes). The 43 full layers' densities were 27% off, which misses. On metals the outcome was right for 42 of 43 molecules that react on heating, and 18 of 27 that leave whole, which misses. Another 5 of its slowest cases hadn't ended. No rate was checked for a precursor of Mo, Ru or Hf, on a native oxide, or for any precursor on a layer.", "Outside the rates, energies are electronic ones, extrapolated to no smearing, with no zero-point, thermal or entropy terms and no spin–orbit coupling. They hold for this slab and coverage, and the slab's size wasn't varied for this case.", "The layer is one small, perfect patch, and its neighbours' rearranging adds noise to every energy. A molecule beside a gap, a step or an earlier loss may go much sooner. One that has made further bonds to the face or to its neighbours, which this layer leaves out, may go much later.", "These are calculated steps on ideal slabs, and no forecast of whether or where a film grows, even where the methods agree. A rule that we built on such steps called 22 of 50 published cases of selective deposition rightly (44%), where always saying “no selectivity” gets 25."], "doubts": ["This is one patch of 1.5 nm² of one glass, whose sites differ from each other and from other patches'. It has a hollow about 5 Å deep. All of its Mo is Mo(VI), where a real native oxide has lower oxides and the metal beneath it, which can take or give electrons.", "Some of these results are doubtful; see the notes after them."], "binding": {"value": {"quantity": "adsorption energy, which is negative where it binds. With its sign turned it's the barrier to desorption, if none lies in the way of adsorption", "eV": {"r²SCAN+rVV10": -0.44, "HSE06-D3(BJ)": -0.29, "optB88-vdW": -0.41, "rev-vdW-DF2": -0.34, "ωB97M-V": -0.4}, "agreement": "The slab's 5 methods with dispersion agree on the sign, and span 0.15 eV, or 34% of r²SCAN+rVV10's value."}, "held_by": "2 hydrogen bonds between its H and the face's O", "shortest_distances_Å": {"its H to the face's O": 1.88}, "states": {"the surface alone": {"bonded_neighbours_Å": {"O43": "Mo77 1.71", "O97": "Si128 1.69, Mo73 1.82"}, "bader_charges_e": {"O43": -0.88, "O97": -1.27}, "gap_eV": {"r²SCAN+rVV10": 2.3, "HSE06-D3(BJ)": 3.19}, "band_edges_from_the_vacuum_eV": {"r²SCAN+rVV10": {"highest_filled": -6.7, "lowest_empty": -4.41}, "HSE06-D3(BJ)": {"highest_filled": -7.37, "lowest_empty": -4.19}}, "dipole_e_Å": 1.48}, "the free molecule": {"bonded_neighbours_Å": {"O154": "H155 0.96, H156 0.96", "H155": "O154 0.96", "H156": "O154 0.96"}, "bader_charges_e": {"O154": -1.13, "H155": 0.57, "H156": 0.57}, "homo_lumo_gap_eV": {"r²SCAN+rVV10": 7.22, "HSE06-D3(BJ)": 7.97}}, "the bound molecule": {"bonded_neighbours_Å": {"O43": "Mo77 1.72", "O97": "Si128 1.70, Mo73 1.84", "O154": "H156 0.97, H155 0.97", "H155": "O154 0.97", "H156": "O154 0.97"}, "bader_charges_e": {"O43": -0.91, "O97": -1.3, "O154": -1.2, "H155": 0.6, "H156": 0.59, "sum over the atoms from the gas": -0.02}, "gap_eV": {"r²SCAN+rVV10": 2.22, "HSE06-D3(BJ)": 3.1}, "dipole_e_Å": 1.33}}, "vibrations": {"method": "r²SCAN+rVV10, harmonic, with imaginary wavenumbers written as negative", "moving_atoms": "H2O3", "zero_point_energy_less_the_reactants_eV": 0.09, "wavenumbers_per_cm": [3751, 3672, 1663, 868, 825, 502, 453, 415, 382, 295, 285, 277, 179, 154, 94]}, "positions_Å": "O43 13.18 3.42 15.31; Mo73 11.52 -0.84 16.34; Mo77 12.50 2.30 14.20; O97 11.15 0.34 17.70; Si128 10.12 0.55 19.04; O154 13.08 2.52 17.99; H155 13.22 2.88 17.11; H156 12.39 1.85 17.86"}, "notes_on_the_binding": ["HSE06-D3(BJ)'s values are less sure, since the program warned of the surface alone and the bound molecule (dispersion reference change)."], "reactions": [{"sort": "the group's replacement by the co-reactant", "equation": "C₃H₉OSi* + H₂O → C₃H₁₀OSi + OH*", "reacting_bonds": {"where_the_path's_search_began": "at a Mo atom bonded to six O, for the first molecule that was tried", "bonds_to_form": ["H155–O99", "O154–Mo57"], "bonds_to_break": ["O154–H155"], "bonds_free_to_break_or_stay": ["O99–Mo17", "O99–Mo57"]}, "outcome": "One saddle was found on the path.", "doubts": ["Some of these results are doubtful; see the notes after them."], "values": [{"quantity": "barrier, from the bound molecule to the highest saddle", "eV": {"r²SCAN+rVV10": 0.59, "HSE06-D3(BJ)": 0.32, "optB88-vdW": 0.55, "rev-vdW-DF2": 0.53, "ωB97M-V": 0.63}, "agreement": "The slab's 5 methods with dispersion span 0.31 eV, or 53% of r²SCAN+rVV10's value."}, {"quantity": "energy of the highest saddle, from the reactants apart", "eV": {"r²SCAN+rVV10": 0.15, "HSE06-D3(BJ)": 0.03, "optB88-vdW": 0.13, "rev-vdW-DF2": 0.19, "ωB97M-V": 0.23}, "agreement": "The slab's 5 methods with dispersion agree on the sign, and span 0.20 eV, or 133% of r²SCAN+rVV10's value."}, {"quantity": "reaction energy with all the products on the surface, from the reactants apart", "eV": {"r²SCAN+rVV10": -0.07, "HSE06-D3(BJ)": -0.35, "optB88-vdW": -0.09, "rev-vdW-DF2": 0.0, "ωB97M-V": -0.01}, "agreement": "The slab's 5 methods with dispersion span 0.35 eV, about a value near zero."}, {"quantity": "reaction energy with the by-product in the gas, from the reactants apart", "eV": {"r²SCAN+rVV10": 0.73, "HSE06-D3(BJ)": 0.49, "optB88-vdW": 0.85, "rev-vdW-DF2": 0.66, "ωB97M-V": 0.79}, "agreement": "The slab's 5 methods with dispersion agree on the sign, and span 0.36 eV, or 49% of r²SCAN+rVV10's value."}, {"quantity": "desorption energy of the by-product, which includes the surface's relaxation afterwards, with no barrier searched for", "eV": {"r²SCAN+rVV10": 0.8, "HSE06-D3(BJ)": 0.84, "optB88-vdW": 0.94, "rev-vdW-DF2": 0.66, "ωB97M-V": 0.8}, "agreement": "The slab's 5 methods with dispersion agree on the sign, and span 0.28 eV, or 35% of r²SCAN+rVV10's value."}], "notes": ["HSE06-D3(BJ)'s values are less sure, since the program warned of the surface before the step, the saddle, the path's end, the adsorbed complex and the surface after the step (dispersion reference change)."], "states": [{"state": "the path's start", "is": "a minimum", "energy_eV": 0.12, "lengths_Å": {"H155–O99": 1.55, "O154–Mo57": 2.29, "O154–H155": 1.02, "O99–Mo17": 2.11, "O99–Mo57": 3.23}, "other_bonds_since_the_reactants": "O20–Mo57 parted"}, {"state": "the saddle", "is": "a saddle", "energy_eV": 0.15, "lengths_Å": {"H155–O99": 1.28, "O154–Mo57": 2.19, "O154–H155": 1.14, "O99–Mo17": 2.22, "O99–Mo57": 3.19}, "angles_deg": {"O154–H155–O99": 170, "Mo17–O99–H155": 109, "Mo57–O99–H155": 48, "H155–O154–Mo57": 93, "O99–Mo57–O154": 49}, "imaginary_wavenumber_per_cm": 299, "bonded_neighbours_Å": {"Mo17": "O26 1.71, O100 1.79, O14 1.82, O79 2.04, O20 2.14, O99 2.22", "Mo57": "O7 1.75, O71 1.77, O79 1.81, O10 1.82, O154 2.19", "O99": "Si115 1.67, Mo17 2.22", "O154": "H156 0.96, H155 1.14, Mo57 2.19", "H155": "O154 1.14"}, "bader_charges_e": {"Mo17": 2.88, "Mo57": 2.83, "O99": -1.5, "O154": -1.2, "H155": 0.63}, "gap_eV": {"r²SCAN+rVV10": 1.92, "HSE06-D3(BJ)": 2.81}, "dipole_e_Å": 1.33, "other_bonds_since_the_reactants": "O20–Mo57 parted"}, {"state": "the path's end", "is": "a minimum", "energy_eV": -0.07, "lengths_Å": {"H155–O99": 0.99, "O154–Mo57": 2.0, "O154–H155": 1.69, "O99–Mo17": 2.53, "O99–Mo57": 3.3}, "bonded_neighbours_Å": {"Mo17": "O26 1.70, O100 1.80, O14 1.82, O79 1.90, O20 2.15, O99 2.53", "Mo57": "O7 1.73, O71 1.78, O10 1.84, O79 1.92, O154 2.00", "O99": "H155 0.99, Si115 1.69, Mo17 2.53", "O154": "H156 0.96, Mo57 2.00", "H155": "O99 0.99"}, "bader_charges_e": {"Mo17": 2.85, "Mo57": 2.83, "O99": -1.47, "O154": -1.16, "H155": 0.62}, "gap_eV": {"r²SCAN+rVV10": 2.28, "HSE06-D3(BJ)": 3.19}, "dipole_e_Å": 1.36, "other_bonds_since_the_reactants": "O20–Mo57 parted"}, {"state": "the surface after the step", "is": "a minimum", "lengths_Å": {"O154–Mo57": 1.94}, "bonded_neighbours_Å": {"Mo17": "O26 1.72, O100 1.77, O14 1.82, O79 1.83, O20 2.22", "Mo57": "O7 1.74, O71 1.78, O10 1.83, O154 1.94, O79 1.98", "O154": "H156 0.96, Mo57 1.94"}, "bader_charges_e": {"Mo17": 2.83, "Mo57": 2.83, "O154": -1.11}, "gap_eV": {"r²SCAN+rVV10": 2.38, "HSE06-D3(BJ)": 3.24}, "band_edges_from_the_vacuum_eV": {"r²SCAN+rVV10": {"highest_filled": -7.08, "lowest_empty": -4.7}, "HSE06-D3(BJ)": {"highest_filled": -7.73, "lowest_empty": -4.49}}, "dipole_e_Å": 1.26, "other_bonds_since_the_reactants": "O20–Mo57 parted"}, {"state": "the leaving gas", "is": "a molecule of SiC₃H₁₀O", "lengths_Å": {"H155–O99": 0.96}, "bonded_neighbours_Å": {"O99": "H155 0.96, Si115 1.66", "H155": "O99 0.96"}, "bader_charges_e": {"O99": -1.43, "H155": 0.58}, "homo_lumo_gap_eV": {"r²SCAN+rVV10": 6.59, "HSE06-D3(BJ)": 6.97}}], "vibrations_at_its_top": {"method": "r²SCAN+rVV10, harmonic, with imaginary wavenumbers written as negative", "moving_atoms": "C3H11O2Si", "zero_point_energy_less_the_reactants_eV": 0.02, "wavenumbers_per_cm": [3792, 3145, 3123, 3123, 3103, 3098, 3082, 3020, 3017, 3011, 1580, 1518, 1461, 1454, 1450, 1442, 1439, 1436, 1268, 1261, 1256, 1032, 860, 855, 829, 782, 773, 756, 735, 687, 680, 675, 630, 573, 500, 334, 313, 306, 241, 235, 220, 198, 190, 180, 145, 127, 120, 92, 91, 73, -125]}, "positions_Å": {"the saddle": "O7 -5.91 10.74 16.74; O10 -4.15 13.12 17.25; O14 -1.36 8.28 17.29; Mo17 -2.72 8.35 16.08; O20 -4.35 8.91 14.81; O26 -1.81 8.28 14.63; Mo57 -4.33 11.47 16.51; O71 -4.45 12.02 14.83; O79 -2.90 10.38 16.27; O99 -4.06 8.57 17.83; O100 -3.39 6.70 16.08; Si115 -4.96 7.82 19.02; C116 -6.07 9.10 19.82; H117 -5.50 9.86 20.35; H118 -6.70 9.60 19.09; H119 -6.73 8.60 20.54; C120 -6.06 6.45 18.41; H121 -6.81 6.26 19.18; H122 -5.53 5.52 18.23; H123 -6.60 6.73 17.50; C124 -3.81 7.17 20.34; H125 -3.16 6.38 19.96; H126 -4.40 6.75 21.17; H127 -3.19 7.97 20.76; O154 -3.92 10.86 18.58; H155 -3.93 9.75 18.31; H156 -3.01 11.08 18.83", "the surface after the step": "O7 -5.92 10.70 16.90; O10 -4.62 13.22 17.29; O14 -1.22 8.29 17.19; Mo17 -2.52 8.36 15.91; O20 -4.15 8.78 14.45; O26 -1.65 8.17 14.43; Mo57 -4.38 11.50 16.72; O71 -4.23 11.91 15.00; O79 -3.13 10.01 16.39; O100 -3.54 6.98 16.31; O154 -3.45 11.35 18.42; H156 -2.82 10.62 18.45"}, "notes_on_the_results": {"doubts": ["The path's start lies 0.57 eV above the adsorbed complex. No path up to it was converged, so a higher saddle may lie there."]}}, {"sort": "the group's removal with the co-reactant", "equation": "C₃H₉Si* + H₂O → C₃H₁₀OSi + H*", "outcome": "DFT's search first gave no path. All the structures that it had calculated, on any proposed path, were then linked to their near neighbours. The top that is given is the highest structure on the lowest such chain from the whole molecule to a product of this sort, perhaps at another site. That product is the one given on the surface. The products apart are the first search's, at the same site. Any doubts or notes on a saddle or a path are the first search's.", "doubts": ["Its top is the highest structure on the lowest way through all that DFT's search calculated, and may be no true saddle."], "values": [{"quantity": "barrier, from the bound molecule to the approximate top", "eV": {"r²SCAN+rVV10": 1.29, "HSE06-D3(BJ)": 1.38, "optB88-vdW": 1.26, "rev-vdW-DF2": 1.21, "ωB97M-V": 1.25}, "agreement": "The slab's 5 methods with dispersion span 0.17 eV, or 13% of r²SCAN+rVV10's value."}, {"quantity": "energy of the approximate top, from the reactants apart", "eV": {"r²SCAN+rVV10": 0.84, "HSE06-D3(BJ)": 1.09, "optB88-vdW": 0.85, "rev-vdW-DF2": 0.88, "ωB97M-V": 0.85}, "agreement": "The slab's 5 methods with dispersion agree on the sign, and span 0.25 eV, or 30% of r²SCAN+rVV10's value."}, {"quantity": "reaction energy with all the products on the surface, from the reactants apart", "eV": {"r²SCAN+rVV10": -0.35, "HSE06-D3(BJ)": -0.22, "optB88-vdW": -0.3, "rev-vdW-DF2": -0.32, "ωB97M-V": -0.2}, "agreement": "The slab's 5 methods with dispersion agree on the sign, and span 0.15 eV, or 43% of r²SCAN+rVV10's value."}, {"quantity": "reaction energy with the by-product in the gas, from the reactants apart", "eV": {"r²SCAN+rVV10": 0.4, "HSE06-D3(BJ)": 0.59, "optB88-vdW": 0.56, "rev-vdW-DF2": 0.35, "ωB97M-V": 0.54}, "agreement": "The slab's 5 methods with dispersion agree on the sign, and span 0.24 eV, or 60% of r²SCAN+rVV10's value."}, {"quantity": "desorption energy of the by-product, which includes the surface's relaxation afterwards, with no barrier searched for", "eV": {"r²SCAN+rVV10": 0.75, "HSE06-D3(BJ)": 0.82, "optB88-vdW": 0.86, "rev-vdW-DF2": 0.67, "ωB97M-V": 0.73}, "agreement": "The slab's 5 methods with dispersion agree on the sign, and span 0.19 eV, or 25% of r²SCAN+rVV10's value."}], "notes": ["HSE06-D3(BJ)'s values are less sure, since the program warned of the surface before the step, the adsorbed complex, the surface after the step, the approximate top and the products together on the surface (dispersion reference change)."], "states": [{"state": "the approximate top", "lengths_Å": {"Si128–O154": 1.94, "H155–O97": 1.85, "O154–H155": 0.98, "Si128–O97": 2.15}, "bonded_neighbours_Å": {"O97": "Mo73 1.75, Si128 2.15", "Si128": "C129 1.85, C133 1.86, C137 1.88, O154 1.94, O97 2.15", "O154": "H156 0.97, H155 0.98, Si128 1.94", "H155": "O154 0.98"}, "bader_charges_e": {"O97": -1.04, "Si128": 2.99, "O154": -1.27, "H155": 0.66}, "gap_eV": {"r²SCAN+rVV10": 2.34, "HSE06-D3(BJ)": 3.24}, "dipole_e_Å": 1.66}, {"state": "the surface after the step", "is": "a minimum", "lengths_Å": {"H155–O97": 0.99}, "bonded_neighbours_Å": {"O97": "H155 0.99, Mo73 1.84", "H155": "O97 0.99"}, "bader_charges_e": {"O97": -1.06, "H155": 0.66}, "gap_eV": {"r²SCAN+rVV10": 2.1, "HSE06-D3(BJ)": 2.98}, "band_edges_from_the_vacuum_eV": {"r²SCAN+rVV10": {"highest_filled": -6.94, "lowest_empty": -4.84}, "HSE06-D3(BJ)": {"highest_filled": -7.61, "lowest_empty": -4.63}}, "dipole_e_Å": 1.18}, {"state": "the products together on the surface", "bonded_neighbours_Å": {"O97": "H155 1.08, Mo73 1.78", "Si128": "O154 1.70, C133 1.86, C137 1.86, C129 1.86", "O154": "H156 0.98, Si128 1.70", "H155": "O97 1.08"}, "bader_charges_e": {"O97": -1.06, "Si128": 3.03, "O154": -1.43, "H155": 0.68}, "gap_eV": {"r²SCAN+rVV10": 2.25, "HSE06-D3(BJ)": 3.14}, "dipole_e_Å": 1.56}]}], "rates": {"about": "Rates are by transition-state theory, from each named method's energies on r²SCAN+rVV10's structures, with a value for each temperature. The spread is the range of the methods' logarithms. rev-vdW-DF2 and optB88-vdW are close kin, so their agreement shows little. Gases are ideal, with their translation, rigid rotation, symmetry number and spin. Calculated vibrations are r²SCAN+rVV10's harmonic ones, of the whole molecule and of the surface's light atoms that it engages. A small imaginary one counts as real, and any under 50 cm⁻¹ is raised to that. Estimated vibrations come from a rule of ours, which turns a gas's rigid motions into soft vibrations and is fitted to calculated ones, so their prefactors are only typical ones. On 919 calculated states, most of them outside that fit, it misses the free energy's thermal part by 12% on average (about 13-fold in a rate at 280 °C), and by far more with bulky ligands, so it's shifted to match a like calculated state where there is one. Every site is taken to cover 0.2 nm², to match the calculated one, to ignore its neighbours and to trap each molecule that strikes it while it's empty. Desorption follows from that by detailed balance. “At once” marks a constant over kT/h, about 10¹³ s⁻¹, where this theory fails and no spread is given. A reaction's rate is how fast an unreacted site is converted for good, if that were its only reaction. A layer's group that leaves as a molecule counts as lost only once it's in the gas. The rate includes the wait for a molecule, so it can't exceed the collisions, and methods that all reach that limit may still differ on the barrier. Tunnelling, other conformers and a weakly bound molecule's free gliding are left out, so the spread isn't the whole error. These are single steps on an ideal face, and not rates of growth.", "celsius": [150, 250, 350, 450], "gas_pressure_Pa": 10, "log10_collisions_with_a_site_per_second": [4.8, 4.7, 4.7, 4.7], "the_whole_molecule": {"vibrations": "calculated", "entropy_of_adsorption_J_per_mol_K_at_250_C_and_1_bar": -138, "desorption": {"log10_prefactor_per_second_at_250_C": 15.7, "arrhenius_activation_energy_eV_at_250_C": {"r²SCAN+rVV10": 0.33, "optB88-vdW": 0.3, "ωB97M-V": 0.29}, "log10_rate_constant_per_second": {"r²SCAN+rVV10": [11.8, 12.5, 13.0, "at once"], "rev-vdW-DF2": ["at once", "at once", "at once", "at once"], "optB88-vdW": [12.1, 12.8, "at once", "at once"], "HSE06-D3(BJ)": ["at once", "at once", "at once", "at once"], "ωB97M-V": [12.2, 12.9, "at once", "at once"]}}, "log10_share_of_sites_taken_if_it_did_not_react": {"r²SCAN+rVV10": [-7.0, -7.8, -8.3, -8.7], "rev-vdW-DF2": [-8.3, -8.8, -9.2, -9.4], "optB88-vdW": [-7.3, -8.1, -8.6, -8.9], "HSE06-D3(BJ)": [-8.8, -9.3, -9.6, -9.8], "ωB97M-V": [-7.4, -8.2, -8.7, -9.0], "spread": [1.8, 1.5, 1.3, 1.1]}}, "reactions": [{"equation": "C₃H₉OSi* + H₂O → C₃H₁₀OSi + OH*", "vibrations": "calculated", "over_its_transition_state_from_the_bound_molecule": {"log10_prefactor_per_second_at_250_C": 11.9, "arrhenius_activation_energy_eV_at_250_C": {"r²SCAN+rVV10": 0.49, "rev-vdW-DF2": 0.43, "optB88-vdW": 0.45, "HSE06-D3(BJ)": 0.22, "ωB97M-V": 0.53}, "log10_rate_constant_per_second": {"r²SCAN+rVV10": [6.1, 7.2, 7.9, 8.5], "rev-vdW-DF2": [6.8, 7.8, 8.4, 8.9], "optB88-vdW": [6.6, 7.6, 8.3, 8.8], "HSE06-D3(BJ)": [9.3, 9.8, 10.1, 10.4], "ωB97M-V": [5.6, 6.8, 7.6, 8.2], "spread": [3.7, 3.0, 2.5, 2.2]}}, "log10_reverse_rate_constant_per_second": {"r²SCAN+rVV10": [10.4, 10.7, 10.9, 11.1], "rev-vdW-DF2": [10.7, 10.9, 11.1, 11.2], "optB88-vdW": [10.3, 10.7, 10.9, 11.0], "HSE06-D3(BJ)": [8.4, 9.1, 9.6, 9.9], "ωB97M-V": [10.1, 10.5, 10.7, 10.9], "spread": [2.3, 1.8, 1.5, 1.3]}, "desorption_of_its_by_product": {"log10_prefactor_per_second_at_250_C": 18.8, "arrhenius_activation_energy_eV_at_250_C": {"r²SCAN+rVV10": 0.69, "optB88-vdW": 0.83, "HSE06-D3(BJ)": 0.73, "ωB97M-V": 0.69}, "log10_rate_constant_per_second": {"r²SCAN+rVV10": [10.5, 12.1, "at once", "at once"], "rev-vdW-DF2": [12.1, "at once", "at once", "at once"], "optB88-vdW": [8.9, 10.8, 12.0, 12.9], "HSE06-D3(BJ)": [10.0, 11.7, 12.8, "at once"], "ωB97M-V": [10.5, 12.1, "at once", "at once"], "spread": [3.2, null, null, null]}}, "log10_chance_that_a_colliding_molecule_reacts_before_it_leaves": {"r²SCAN+rVV10": [-5.9, -5.4, -5.1, -4.9], "rev-vdW-DF2": [-6.3, -5.8, -5.5, -5.2], "optB88-vdW": [-7.0, -5.5, -5.0, -4.8], "HSE06-D3(BJ)": [-4.3, -4.2, -4.1, -4.0], "ωB97M-V": [-6.8, -6.1, -5.7, -5.4], "spread": [2.7, 1.9, 1.6, 1.4]}, "log10_rate_per_site_per_second_if_it_were_the_only_reaction": {"r²SCAN+rVV10": [-1.2, -0.6, -0.4, -0.2], "rev-vdW-DF2": [-1.5, -1.1, -0.8, -0.5], "optB88-vdW": [-2.2, -0.7, -0.3, -0.1], "HSE06-D3(BJ)": [0.5, 0.5, 0.6, 0.6], "ωB97M-V": [-2.0, -1.4, -1.0, -0.8], "spread": [2.7, 1.9, 1.6, 1.4]}}, {"equation": "C₃H₉Si* + H₂O → C₃H₁₀OSi + H*", "note": "An approximate top stands in for its transition state, so its rate is rough.", "vibrations": "calculated and estimated", "over_its_transition_state_from_the_bound_molecule": {"log10_prefactor_per_second_at_250_C": 11.9, "log10_rate_constant_per_second": {"r²SCAN+rVV10": [-2.9, -0.1, 1.9, 3.3], "rev-vdW-DF2": [-2.0, 0.6, 2.5, 3.8], "optB88-vdW": [-2.6, 0.2, 2.1, 3.4], "HSE06-D3(BJ)": [-4.0, -1.0, 1.1, 2.6], "ωB97M-V": [-2.5, 0.3, 2.1, 3.5], "spread": [2.0, 1.6, 1.4, 1.2]}}, "log10_rate_per_site_per_second_if_it_were_the_only_reaction": {"r²SCAN+rVV10": [-9.9, -7.8, -6.5, -5.4], "rev-vdW-DF2": [-10.3, -8.2, -6.7, -5.7], "optB88-vdW": [-9.9, -7.9, -6.5, -5.5], "HSE06-D3(BJ)": [-12.8, -10.2, -8.5, -7.2], "ωB97M-V": [-9.9, -7.9, -6.5, -5.5], "spread": [2.9, 2.4, 2.0, 1.8]}}]}, "notes_on_the_results": {"doubts": ["The layer is crowded, in that its weakest molecule gains 0.5 eV less than a lone one in r²SCAN+rVV10. Any one molecule's loss can relieve that, so a fast loss may only thin the layer.", "D3's coefficients for Mo switch near these structures, by a step of about 0.18 eV for each such atom, so HSE06-D3(BJ)'s values are less sure."]}, "run_times": ["r²SCAN+rVV10 relaxation, with the learned potential PET-MAD choosing the steps, 11 runs (141 to 156 atoms): 97 to 722 s each on 16 vCPUs (AMD EPYC, Intel Xeon).", "r²SCAN+rVV10 single point, with a search for lower electronic states, 16 runs (141 to 156 atoms): 163 to 618 s each on 16 vCPUs (AMD EPYC, Intel Xeon).", "r²SCAN+rVV10 relaxation of a molecule in the DFT code, with the learned potential PET-MAD choosing the steps, 3 runs (3 to 15 atoms): 14 to 83 s each on 8 vCPUs (AMD EPYC, Intel Xeon).", "r²SCAN+rVV10 single point of a molecule in the DFT code, with a search for lower electronic states, 3 runs (3 to 15 atoms): 15 to 84 s each on 8 vCPUs (AMD EPYC, Intel Xeon).", "search for the step's paths with the learned potential PET-MAD and D3(BJ), 2 runs (156 atoms): 4,792 to 7,284 s each on 32 vCPUs (AMD EPYC, Intel Xeon).", "r²SCAN+rVV10 search for saddles and their ends in the DFT code, with the learned potential PET-MAD choosing the steps, 2 runs (156 atoms): 2,787 to 10,467 s each on 16 vCPUs (AMD EPYC, Intel Xeon).", "anneals by molecular dynamics, and relaxations with a learned potential, and not DFT, 2 runs (141 atoms): 14 to 18 s each on one shared H100.", "rev-vdW-DF2 single point of a molecule in the DFT code, with a search for lower electronic states, 3 runs (3 to 15 atoms): 9 to 32 s each on 8 vCPUs (AMD EPYC, Intel Xeon).", "optB88-vdW single point of a molecule in the DFT code, with a search for lower electronic states, 3 runs (3 to 15 atoms): 16 to 32 s each on 8 vCPUs (AMD EPYC, Intel Xeon).", "HSE06-D3(BJ) single point of a molecule in the DFT code, with a search for lower electronic states, 3 runs (3 to 15 atoms): 10 to 39 s each on 8 vCPUs (AMD EPYC, Intel Xeon).", "ωB97M-V single point of a molecule in the DFT code, with a search for lower electronic states, 3 runs (3 to 15 atoms): 44 to 145 s each on 8 vCPUs (AMD EPYC, Intel Xeon).", "rev-vdW-DF2 single point, with a search for lower electronic states, 6 runs (141 to 156 atoms): 47 to 246 s each on 16 vCPUs (AMD EPYC, Intel Xeon).", "optB88-vdW single point, with a search for lower electronic states, 6 runs (141 to 156 atoms): 58 to 158 s each on 16 vCPUs (AMD EPYC, Intel Xeon).", "HSE06-D3(BJ) single point, with a search for lower electronic states (153 atoms): 19 s on one H200.", "ωB97M-V single point, with a search for lower electronic states (153 atoms): 61 s on one H200.", "rev-vdW-DF2 single points on 4 structures in the DFT code, with a search for lower electronic states (156 atoms): 255 s on 16 vCPUs (AMD EPYC).", "optB88-vdW single points on 4 structures in the DFT code, with a search for lower electronic states (156 atoms): 331 s on 16 vCPUs (AMD EPYC).", "HSE06-D3(BJ) single points on 4 structures in the DFT code, with a search for lower electronic states (156 atoms): 76 s on one H200.", "ωB97M-V single points on 4 structures in the DFT code, with a search for lower electronic states (156 atoms): 194 s on one H200.", "search for the lowest product with the learned potential PET-MAD and D3(BJ) (156 atoms): 619 s on 32 vCPUs (AMD EPYC).", "r²SCAN+rVV10 search near a path's top in the DFT code, with the learned potential PET-MAD choosing the steps (156 atoms): 317 s on 16 vCPUs (Intel Xeon).", "HSE06-D3(BJ) single point, with a search for lower electronic states, 5 runs (141 to 156 atoms): 460 to 1,872 s each on 16 vCPUs (AMD EPYC, Intel Xeon).", "ωB97M-V single point, with a search for lower electronic states, 4 runs (141 to 156 atoms): 1,592 to 3,692 s each on 16 vCPUs (AMD EPYC, Intel Xeon).", "r²SCAN+rVV10 force constants by finite differences in the DFT code, 14 runs (141 to 156 atoms): 188 to 2,371 s each on 16 vCPUs (AMD EPYC, Intel Xeon).", "r²SCAN+rVV10 force constants by finite differences in the DFT code, 2 runs (3 to 15 atoms): 57 to 765 s each on 8 vCPUs (AMD EPYC, Intel Xeon).", "a run of the DFT code that needed more memory (156 atoms): 1,663 s on 16 vCPUs (Intel Xeon).", "ωB97M-V single point, with a search for lower electronic states (156 atoms): 2,269 s on 32 vCPUs (Intel Xeon)."]}